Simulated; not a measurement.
{"formula": "ScRhTe", "space_group": "F-43m", "property": "piezoelectric response", "method": {"name": "r²SCAN, from the Berry phases and stresses of strained cells, the Born charges and the vibrations at Γ, at 0 K", "program": "our DFT code", "known_error": "In our tests of r²SCAN on three crystals like wurtzite, d₃₃ was 2 to 20% from the measured one, and a soft crystal's coefficients, or those whose electrons' and atoms' parts largely cancel, can be much further off."}, "notes": ["The coefficients are the independent ones of one domain, in Voigt's notation, with x along a and y in the plane of a and b. e is for a held strain, and d for a free crystal. Both change sign in the inverted crystal.", "The values leave out spin–orbit coupling."], "caution": "The crystal's structure or ground state is in some doubt; see the notes after the results.", "values": {"largest_longitudinal_e_C_per_m2": 0.29, "largest_longitudinal_d_pC_per_N": 2.7, "largest_shear_d_pC_per_N": 4.6, "size_of_hydrostatic_d_pC_per_N": 0.0, "largest_longitudinal_g_mV_m_per_N": 14.8, "largest_thickness_coupling_k2_percent": 0.2, "largest_shear_thickness_coupling_k2_percent": 0.6, "largest_clamped_film_e31f_C_per_m2": 0.29, "largest_harvesting_figure_GPa": 0.47, "e_C_per_m2": {"e14": -0.25}, "d_pC_per_N": {"d14": -4.6}, "elastic_constants_GPa": {"C11": 187, "C12": 87.7, "C44": 53.8}}, "structure": {"cell": {"a": 6.276}, "sites": [["Sc", "4a", 0, 0, 0], ["Rh", "4c", 0.25, 0.25, 0.25], ["Te", "4b", 0.5, 0.5, 0.5]], "relaxed_in": "r²SCAN", "starting_structure": "a calculated one from the Materials Project"}, "ground_state": {"method": "r²SCAN", "program": "our DFT code", "energy_above_hull_meV_per_atom": 0, "magnetic_order": "none"}, "repeats": [{"of": "piezoelectricity", "report": ["Piezoelectricity: no result. In r²SCAN the least direct gap is only 0.84 eV, and under 1 eV VASP's response needs more k-points than we give it time for."]}], "notes_on_the_results": {"notes": ["The longitudinal e is largest in size along [111], at −0.29 C/m². Of that, −0.07 comes from the electrons with the atoms held, and −0.22 from the atoms' shifts, to which the vibration at 169 cm⁻¹ (52% Rh and 48% Te, by kinetic energy) gives −0.59.", "A plate's most nearly longitudinal thickness vibration has a coupling k² of up to 0.2%, with the plate's normal along [111]. Along it, the static permittivity with the cell held is 20.3, and the stiffness against stretching is 193 GPa. A shear thickness vibration's k² is up to 0.6%, with the normal along [110]. Its motion is along (x, y, z) = (0.00, 0.00, 1.00), with an e of 0.25 C/m² in size and a stiffness at zero field of 53.8 GPa. The static permittivity along that normal is 20.3.", "In a film that its substrate holds in the plane, the transverse coefficient e₃₁,f, which is the charge on its faces for a stretch in the plane, is up to 0.29 C/m² in size, with the film's normal along (x, y, z) = (0.47, 0.47, 0.75). With that normal, e₃₁,f is +0.29 C/m² for a stretch along (x, y, z) = (0.71, −0.71, 0.00), against +0.17 for one across that. Of the +0.29, +0.07 comes from the electrons with the atoms held, and +0.22 from the atoms' shifts, to which the vibration at 169 cm⁻¹ (52% Rh and 48% Te, by kinetic energy) gives +0.59. The harvesting figure e₃₁,f²/ε is up to 0.47 GPa, with the normal along (x, y, z) = (0.47, 0.47, 0.75), where the film's relative permittivity is 20.3.", "In size, the largest longitudinal d is 2.7 pC/N, along [111]. The largest voltage coefficient g of a plate with electrodes on its faces, which is d over the free crystal's permittivity, both along its normal, is 14.8 mV m/N, along [111]. The largest shear coefficient of any cut is 4.6 pC/N in size, with the field along [001], and the shear in the plane normal to the field. The crystal isn't polar, so an equal pressure on all sides gives no polarisation.", "The remaining notes are on the crystal's structure and ground state.", "Without spin–orbit coupling, a narrow gap in r²SCAN of a compound of Sb, Te, Hg or Tl can be too wide as well as too narrow."]}, "run_times": {"this_property": ["Our DFT code, r²SCAN DFPT Γ-point phonons, permittivity and Born charges with their ground state (3 atoms, 7×7×7 k-mesh, further k-points of its own for the field's response): 24 s on 4 vCPUs (AMD EPYC).", "Our DFT code, r²SCAN single point with Berry-phase polarisation, 3 runs (3 atoms, 10×10×10 k-mesh): 8 to 25 s each on 4 vCPUs (AMD EPYC), summing to 57 s.", "Together these used 5.4 vCPU-minutes."]}}